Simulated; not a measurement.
{"title": "Diffusion of Os through NbB₂, by Nb vacancies", "series": ["Guests in NbB₂, on the Nb site", "Os in conducting borides, oxides and phosphides, on a metal's site"], "method": "Plane-wave PAW DFT in our DFT code, in a neutral periodic cell of the ideal crystal, of fixed size, at 0 K, with no zero-point energy or spin–orbit coupling. The learned potential PET-OMat-S 1.0 proposed starting structures, and gives none of the values. r²SCAN relaxed them with quicker settings: a 2×2×2 k-mesh, a smearing of 0.2 eV, coarser grids, larger cores for a host's late metals, and plane waves that fade out around 390 eV. r²SCAN's energies are single points at those structures, on a 6×6×5 mesh (interpolated from a coarser one) with that cutoff at 570 eV and a search for lower electronic and magnetic states, and are extrapolated from a smearing of 0.1 eV to none. PBEsol, RPBE and optB86b-vdW gave single points on the coarse mesh, with spin only where r²SCAN has moments and with those structures stretched to each one's own lattice, and take r²SCAN's correction for the mesh.", "search": "The potential found 14 forms and tried 84 paths between them. r²SCAN then made 24 relaxations, screened the saddles that could matter by single points, and made 12 climbing-image elastic bands, from bent starts. No saddle's vibrations were calculated. The search allows one vacancy, within 5.6 Å of the guest, and at most one host atom on a wrong site, so it leaves out clusters of vacancies. This is diffusion through the perfect lattice, while in a real film grain boundaries are often much faster.", "definitions": "The migration barrier is the highest saddle of the lowest path found on which the guest can travel without end, over the defect's lowest form. The pair has to travel as a whole, so the vacancy must also get round the guest, or leave it and come back. A binding energy is positive where the two attract. The activation energies are the highest saddle over the lone guest on its site, with and without the cost of making the vacancy, and hold at low temperature while few guests are paired. But where a vacancy costs less than the binding energy, most guests on these sites are paired in equilibrium, so the one with equilibrium vacancies counts from the pair, and equals the migration barrier. Clusters aren't allowed for. A guest that prefers another sort of site has to pay that difference too. A removed host atom joins its own pure element (body-centred cubic Nb; α-rhombohedral B), so energies for different sites aren't for one equilibrium. A relaxation volume is by how much the defect would swell the crystal at a fixed shape (which the bulk modulus also assumes), and directions are on the conventional cell's three axes.", "known_errors": "Against measurements, the main method's activation energies with equilibrium vacancies, taken at a pure element's chemical potential or midway between the two and not at these records' narrower limits, were 51% off on average (2.25 eV, and at worst 101% too high, for Mo in MoSi₂) for 10 cases in TiC, ZrC, NbC, NiAl, MoSi₂, TiSi₂, CoSi₂ and TiN, and 9 were too high. That misses our mark for the values. The other functionals erred alike. The cell's size and the search's limits explain a part. The rest, which wasn't tested, is probably that real samples are off stoichiometry, and diffuse by clusters of defects or along boundaries. So diffusion in a real film may be many decades faster. The barrier wasn't checked apart from the other terms. In tests, a final mesh 1.6 times as dense moved 9 barriers by 0.01 eV on average (0.4% of their size, and 0.03 eV at most), and 21 vacancies' formation energies by 0.03 eV on average (1.4% of their size, and 0.13 eV at most). Cells of twice the size moved 14 barriers by 0.09 eV on average (3.0% of their size, and 0.39 eV at most), and 12 vacancies' formation energies by 0.07 eV on average (2.3% of their size, and 0.29 eV at most). VASP in our DFT code's place moved 7 barriers by 0.01 eV on average (0.3% of their size, and 0.02 eV at most), and 4 vacancies' formation energies by 0.01 eV on average (0.3% of their size, and 0.02 eV at most). The search can miss a lower path or form. Of 53 routes that a test searched again, twice as hard and with other potentials, 4 ended with a saddle or a resting form over 0.1 eV lower, and 2 with one that much higher, by up to 23% of the barrier. Binding energies are less sure in proportion. The denser mesh moved 7 of them by 0.03 eV on average (9% of their size, and 0.06 eV at most), and the larger cells moved 10 by 0.04 eV (10%, and 0.14 eV at most).", "host": {"name": "NbB₂", "structure": "AlB₂ type", "space_group": "P6/mmm (191)", "r²SCAN lattice constants, Å": [3.102, 3.102, 3.324], "r²SCAN bulk modulus, GPa": 297, "supercell": "192 sites, at least 12.41 Å from their images", "formation energy, eV per atom": {"r²SCAN": -0.75, "PBEsol": -0.79, "RPBE": -0.71, "optB86b-vdW": -0.74}, "r²SCAN mean Bader charges, e": {"Nb": 1.42, "B": -0.71}}, "values": {"migration barrier, eV": {"r²SCAN": 4.54, "PBEsol": 4.93, "RPBE": 4.47, "optB86b-vdW": 4.57}, "vacancy's formation energy, eV": {"against pure Nb": {"r²SCAN": 1.35, "PBEsol": 1.87, "RPBE": 1.36, "optB86b-vdW": 1.57}}, "binding energy of the lowest pair, eV": {"r²SCAN": 0.02, "PBEsol": 0.1, "RPBE": 0.04, "optB86b-vdW": 0.06}, "activation energy at a fixed concentration of vacancies, eV": {"r²SCAN": 4.52, "PBEsol": 4.83, "RPBE": 4.43, "optB86b-vdW": 4.51}, "r²SCAN binding energy of a pair 5.37 Å apart, partly with the quicker settings, eV": -0.02, "the path's highest hop that moves the guest": {"in which": "the guest moves 2.76 Å", "its top over the lowest pair, eV": {"r²SCAN": 2.79, "PBEsol": 3.02, "RPBE": 2.74, "optB86b-vdW": 2.76}}, "directions": "That barrier is for travel within the (0 0 1) plane or any equivalent. A vacancy that goes further than 5.6 Å from the guest wasn't tried, and might open more directions at that barrier.", "migration barrier in all three dimensions (an upper bound), eV": {"r²SCAN": 7.36, "PBEsol": 7.84, "RPBE": 7.12, "optB86b-vdW": 7.45}, "agreement": "r²SCAN, PBEsol, RPBE and optB86b-vdW put the migration barrier from 4.47 to 4.93 eV, a spread of 10% of r²SCAN's value."}, "rates": {"about": "Each is log₁₀ of a rate in s⁻¹, as ν exp(−E/kT) with that functional's energy. ν is 5 THz, the frequency in a sine-shaped well of the limiting hop's r²SCAN height, length and mass. That leaves out the entropy and the number of equivalent hops, which can add two or more decades, and an error of 0.1 eV is 0.75 decades at 400 °C.", "one pair's passages over the highest saddle": {"100 °C": {"r²SCAN": -48.6, "PBEsol": -53.9, "RPBE": -47.7, "optB86b-vdW": -49.1}, "400 °C": {"r²SCAN": -21.3, "PBEsol": -24.2, "RPBE": -20.8, "optB86b-vdW": -21.5}, "800 °C": {"r²SCAN": -8.6, "PBEsol": -10.5, "RPBE": -8.3, "optB86b-vdW": -8.8}}}, "the lowest form, in r²SCAN": {"form": "The guest is on a site of Nb, 0.4 Å from its centre. Empty site: Nb (3.0 Å from the guest).", "guest's nearest atoms' distances, Å": {"B": [2.15, 2.17, 2.22, 2.25, 2.31, 2.34, 2.5, 2.53, 2.65, 2.7, 2.78]}, "guest's Bader charge, e": 0.08, "guest's Bader volume, Å³": 15.0, "guest's moment, μB": 0.0, "relaxation volume, Å³": -4.9, "atoms around the guest (x y z from it, Å)": "B -0.03 -1.69 1.33; B 1.53 -0.79 1.32; B -1.60 -0.76 1.34; B 1.50 1.04 1.32; B -1.60 1.05 1.31; B -0.05 1.94 1.30; B -0.04 -1.59 -1.93; B 1.46 -0.72 -1.93; B -1.58 -0.71 -2.00; B 1.46 1.05 -2.01; B -1.59 1.06 -2.03; B -0.06 1.94 -2.03; Nb -0.05 0.16 2.99; Nb -1.60 -2.53 -0.36; Nb 3.04 0.15 -0.36; Nb -3.15 0.17 -0.37; Nb 1.49 2.84 -0.37; Nb -1.62 2.87 -0.38"}, "the highest saddle, in r²SCAN": {"on a hop in which": "an atom of Nb moves 3.08 Å", "that atom's nearest atoms' distances, Å": {"B": [2.09, 2.09, 2.33, 2.33, 2.47, 2.47, 2.47, 2.47], "Os": [2.63]}, "guest's nearest atoms' distances, Å": {"B": [2.13, 2.13, 2.29, 2.29, 2.31, 2.31, 2.67, 2.67, 2.69, 2.69], "Nb": [2.63, 2.73, 2.74]}, "guest's Bader charge, e": -0.26, "guest's Bader volume, Å³": 14.7, "guest's moment, μB": 0.0, "relaxation volume, Å³": 3.0, "atoms around the guest (x y z from it, Å)": "B -1.10 0.62 1.72; B -1.10 0.62 -1.72; B 0.49 1.47 1.69; B 0.49 1.47 -1.69; B -1.04 -1.18 1.69; B -1.04 -1.18 -1.69; Nb 2.26 -1.33 0.00; B 2.04 0.50 1.65; B 2.04 0.50 -1.65; B 0.58 -2.04 1.66; B 0.58 -2.04 -1.66; Nb -1.12 2.49 0.00; Nb -2.72 -0.29 0.00; Nb 2.03 2.31 0.00; Nb -0.98 -2.92 0.00; B 2.06 -1.21 2.08; B 2.06 -1.21 -2.08; B -2.64 1.51 1.68; B -2.64 1.51 -1.68; Nb 0.48 -0.29 3.45; Nb 0.48 -0.29 -3.45"}, "path": {"about": "Energies here are r²SCAN's with the quicker settings, over form A, which is the lowest with the final ones. These hops can be repeated without end, and each round advances the guest by 1.55 Å along [1 1 0] on average.", "forms": {"A": {"energy, eV": 0.0, "form": "The guest is on a site of Nb, 0.4 Å from its centre. Empty site: Nb (3.0 Å from the guest)."}}, "hops": [{"from": "A", "to": "A", "in which": "an atom of Nb moves 3.08 Å", "top, eV": 4.56}, {"from": "A", "to": "A", "in which": "the guest moves 2.76 Å", "top, eV": 2.75}]}, "notes_on_the_results": {"doubts": ["In r²SCAN this ideal crystal would gain by forming vacancies at any chemical potentials, so a real one probably differs from it, and nothing is given for an equilibrium."]}, "run_times": ["r²SCAN relaxation of the perfect supercell, in our DFT code (192 atoms): 84 s on 16 vCPUs (AMD EPYC).", "r²SCAN single points at the full cutoff, on the fine mesh with a search for lower electronic states, and on the coarse mesh, in our DFT code, 8 runs (191 to 192 atoms): 32 to 58 s each on one H100.", "single points in PBEsol, RPBE, optB86b-vdW, in our DFT code, 4 runs (191 to 192 atoms): 11 to 55 s each on one H100.", "relaxations of a reference crystal or molecule in each functional, in our DFT code, 8 runs (1 to 36 atoms): 7 to 83 s each on 8 vCPUs (AMD EPYC, AMD EPYC 9755, Intel Xeon 6975P-C).", "a search for forms and paths with the learned potential PET-OMat-S 1.0, which only proposes structures (191 atoms): 1,854 s on 8 vCPUs (AMD EPYC).", "a stretch of the search for the lowest path, which is many r²SCAN relaxations and elastic bands, in our DFT code (191 atoms): 1,080 s on one H100.", "a search for single sites' forms with the learned potential PET-OMat-S 1.0, which only proposes structures, 2 runs (191 to 192 atoms): 101 to 722 s each on 4 vCPUs (AMD EPYC, Intel Xeon).", "r²SCAN relaxations of one site, in our DFT code, 2 runs (191 to 192 atoms): 99 to 544 s each on 8 vCPUs (AMD EPYC, AMD EPYC 9755)."]}